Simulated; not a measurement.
{"material": "amorphous SiO₂/largely crystalline HfO₂ with an oxide layer of 50% Ca and 50% Mg", "family": "dipole layers between amorphous silica and largely crystalline hafnia", "design": {"dopant": "Mg", "codopant": "Ca", "share": 50}, "added_cations_1e14_per_cm2": {"Ca": 3.63, "Mg": 3.63}, "method": "Learned potentials made this structure. NEP89 quenched the two films, and PET-MAD relaxed them, and then, with every mass set to 25 u, melted the middle of the stack at 5000 K, held it at 3200 K for 4.5 ps, cooled it to 1400 K in 9 ps and then to 100 K, and relaxed it. r²SCAN at 500 eV (PAW, Γ point, dipole correction) then relaxed it for up to 12 steps, towards 0.12 eV/Å. Atoms tagged 0 stayed where the potentials put them, and those tagged 2 moved as one body. The undoped stacks' and crystalline oxides' values were calculated beforehand in the DFT code, with the same PAW files. A threshold shift is the vacuum step of a blank, which is the same stack with a layer of HfO₂, less this stack's.", "check_against_measurements": "This method missed its check: for six elements, differences between mean shifts were 0.32 V off, where 0.25 was allowed and predicting no change gives 0.44. That supports a large change's direction, and not its size. The other quantities are unchecked. No measured shift was compared for Ca.", "limits": "There is no silicon channel, gate metal or fixed charge, and the layer was put at the interface by hand. The potentials have no explicit long-range electrostatics. PET-MAD's energies favour large dipoles more than r²SCAN's do, so it probably exaggerates differences between layers. The slab's free faces can set its gap. The melt's height is fixed by an assumed volume for each oxide, which the added thickness mostly repeats.", "note": "This is one small glass. Its step scatters from glass to glass by 0.6 to 1.2 V, depending on the layer, so only the mean of many is a prediction. A state's shares are as the DFT code divides it among the atoms, and another division would give other shares.", "zero_of_the_shifts": "The blank only adds HfO₂ to HfO₂, which should shift nothing, yet its vacuum step lies 0.26 ± 0.05 V from that of the stack with no layer, for an unknown cause. So the zero of these shifts is unsure by about that much, and those from the blank were mostly more negative than the measured ones.", "threshold_shift_of_all_cells_V": {"mean": -0.598, "standard_error": 0.076, "cells": 128, "mean_from_the_stack_with_no_layer": -0.333}, "r2SCAN": {"vacuum_step_hafnia_less_silica_eV": -0.844, "slab_gap_eV": 3.558, "highest_filled_state_shares": {"O": 0.92, "Si": 0.02, "Hf": 0.05, "Mg": 0.0, "Ca": 0.01}, "lowest_empty_state_shares": {"O": 0.39, "Si": 0.0, "Hf": 0.61, "Mg": 0.0, "Ca": 0.0}, "threshold_shift_V": -0.778, "largest_force_left_eV_per_angstrom": 0.091, "dopants": {"Ca": {"effective_coordination_number": 4.2, "oxygen_bond_angstrom": 2.312, "share_of_its_oxygens_on_Si": 0.56, "share_of_its_oxygens_on_Hf": 0.62}, "Mg": {"effective_coordination_number": 4.54, "oxygen_bond_angstrom": 2.041, "share_of_its_oxygens_on_Si": 0.38, "share_of_its_oxygens_on_Hf": 0.69}}, "Si_O_Si_bridges": 42, "oxygens_on_one_Si": 12, "O_O_bonds": 0}, "structure_from_the_learned_potentials": {"cell_angstrom": [10.5, 10.5, 28.0], "elements": "O Si O Si O O O Si Si Si Si O O O O O O O Si O O O O O O O O Si Si O O O Si Si Si Si O O O O O Si O Si Si O O Si O O O Si Si Si O O Si O O O O O O O O O O Si Si O O Si O O O O Hf O Hf O Hf O O O O O O O Hf O O O O Hf O Hf Hf Hf Hf Hf O O O O O O O O Hf Hf O O O O O O O O Hf Hf O O Hf O Hf O O Hf O Hf O Hf O O Hf O Hf O Hf Hf O Hf O O O Mg Ca O Mg Mg O Mg Ca O Ca O Ca O O O", "tags": "1110001101110111100011001101110100101100111100011110000000010000010000011221121111111212211212212211222212111121112221121222222221121121221211221111111111111111", "positions_angstrom": [[7.763, 5.955, 12.573], [3.685, 1.5, 12.14], [6.644, 2.453, 9.83], [8.991, 2.382, 6.246], [5.299, 9.043, 7.145], [9.316, 6.219, 5.16], [3.63, 8.232, 13.832], [9.336, 1.666, 11.031], [4.609, 7.704, 7.728], [0.387, 4.436, 10.332], [6.527, 2.467, 11.451], [1.691, 10.248, 10.008], [9.418, 9.768, 7.507], [1.874, 9.906, 15.021], [7.257, 5.463, 9.879], [2.74, 6.926, 10.997], [4.179, 5.217, 9.532], [3.86, 3.095, 8.033], [1.38, 1.75, 6.605], [6.755, 5.609, 5.152], [3.379, 2.531, 13.365], [4.63, 7.752, 9.325], [10.026, 8.776, 5.159], [5.055, 3.831, 5.894], [6.277, 3.985, 11.919], [8.784, 0.968, 9.686], [8.08, 2.36, 7.6], [4.166, 6.615, 10.406], [9.828, 7.749, 15.704], [9.564, 8.999, 14.821], [10.437, 7.407, 7.358], [8.045, 2.006, 11.999], [5.292, 5.45, 5.826], [2.692, 6.386, 6.177], [2.638, 0.872, 9.339], [8.342, 5.941, 8.786], [5.365, 6.423, 11.487], [9.86, 5.517, 9.48], [0.071, 2.704, 6.518], [8.96, 0.892, 5.541], [1.744, 4.185, 9.442], [3.178, 9.747, 14.031], [0.697, 5.282, 11.658], [0.547, 9.679, 10.977], [9.948, 10.167, 6.009], [8.339, 5.241, 7.345], [8.464, 3.611, 5.327], [7.523, 1.525, 8.839], [10.248, 0.462, 11.689], [0.821, 8.546, 12.039], [5.338, 1.495, 11.963], [4.161, 2.634, 6.511], [5.199, 0.071, 7.66], [8.218, 5.172, 5.726], [0.951, 0.298, 6.007], [2.693, 2.35, 5.839], [10.4, 7.28, 5.727], [2.547, 5.174, 7.27], [3.906, 0.121, 8.638], [10.273, 8.649, 9.816], [8.208, 7.57, 8.626], [5.4, 6.366, 7.193], [3.919, 6.022, 5.143], [6.625, 0.3, 8.368], [1.715, 1.569, 8.168], [3.105, 1.798, 10.618], [4.995, 1.237, 6.534], [9.597, 8.398, 8.357], [3.162, 4.442, 8.598], [3.12, 7.67, 7.071], [1.366, 6.71, 5.325], [6.741, 5.529, 11.454], [6.256, 6.058, 15.447], [1.902, 9.737, 22.853], [1.903, 6.239, 22.857], [3.003, 0.082, 12.594], [4.111, 4.418, 18.827], [1.9, 2.737, 22.853], [6.772, 10.139, 17.452], [4.47, 10.495, 14.685], [4.059, 1.069, 18.749], [5.457, 6.27, 19.213], [5.455, 2.718, 19.266], [2.843, 0.968, 16.986], [8.362, 9.512, 18.555], [4.307, 4.49, 20.844], [5.819, 8.047, 17.344], [9.557, 4.495, 20.842], [3.053, 7.988, 22.429], [3.006, 9.731, 18.841], [0.335, 9.656, 19.164], [9.56, 7.987, 20.844], [2.797, 5.57, 15.041], [3.049, 0.988, 22.426], [6.828, 0.99, 21.04], [1.799, 6.308, 16.622], [0.467, 9.737, 21.324], [5.718, 6.239, 21.328], [4.24, 7.981, 18.608], [9.511, 7.865, 18.711], [9.554, 0.994, 20.841], [1.582, 4.49, 21.039], [9.593, 9.741, 22.792], [9.591, 2.742, 22.793], [8.25, 6.3, 19.012], [9.595, 6.239, 22.799], [7.0, 9.882, 15.629], [0.304, 6.292, 19.199], [1.766, 9.722, 17.249], [9.653, 4.663, 18.64], [6.832, 4.49, 21.038], [0.755, 2.609, 15.148], [10.437, 2.715, 18.988], [5.379, 1.254, 17.165], [4.303, 0.989, 20.843], [7.154, 6.239, 22.856], [4.344, 9.74, 22.801], [3.211, 3.295, 16.044], [4.475, 1.833, 15.421], [8.299, 0.99, 22.425], [3.049, 6.026, 18.274], [4.344, 6.237, 22.797], [8.303, 7.988, 22.428], [1.587, 7.988, 21.037], [3.05, 4.487, 22.427], [7.151, 2.741, 22.855], [6.834, 7.988, 21.039], [5.714, 2.74, 21.327], [7.153, 9.738, 22.854], [9.544, 0.79, 18.709], [5.448, 9.856, 19.163], [5.715, 9.738, 21.328], [7.899, 1.4, 17.838], [0.378, 8.084, 17.052], [0.464, 2.74, 21.324], [2.849, 2.825, 18.746], [8.301, 4.49, 22.427], [1.578, 0.988, 21.037], [1.419, 2.594, 17.032], [0.466, 6.24, 21.328], [8.626, 7.198, 16.692], [6.831, 6.136, 17.472], [4.309, 7.995, 20.846], [4.341, 2.739, 22.796], [0.261, 0.776, 17.078], [2.144, 3.694, 14.365], [1.936, 6.934, 13.266], [10.168, 3.001, 10.672], [4.687, 4.809, 15.547], [6.667, 2.905, 17.566], [2.972, 8.074, 16.905], [0.795, 7.022, 10.711], [7.56, 4.631, 14.328], [0.309, 6.589, 15.099], [5.768, 8.261, 14.836], [0.742, 4.597, 17.248], [10.42, 0.463, 14.558], [5.438, 4.53, 17.363], [5.872, 3.152, 15.05], [8.1, 4.345, 17.383]]}, "structure_after_r2SCAN": {"cell_angstrom": [10.5, 10.5, 28.0], "elements": "O Si O Si O O O Si Si Si Si O O O O O O O Si O O O O O O O O Si Si O O O Si Si Si Si O O O O O Si O Si Si O O Si O O O Si Si Si O O Si O O O O O O O O O O Si Si O O Si O O O O Hf O Hf O Hf O O O O O O O Hf O O O O Hf O Hf Hf Hf Hf Hf O O O O O O O O Hf Hf O O O O O O O O Hf Hf O O Hf O Hf O O Hf O Hf O Hf O O Hf O Hf O Hf Hf O Hf O O O Mg Ca O Mg Mg O Mg Ca O Ca O Ca O O O", "tags": "1110001101110111100011001101110100101100111100011110000000010000010000011221121111111212211212212211222212111121112221121222222221121121221211221111111111111111", "positions_angstrom": [[7.858, 6.091, 12.397], [3.794, 1.582, 11.982], [6.73, 2.509, 9.801], [8.991, 2.382, 6.246], [5.299, 9.043, 7.145], [9.316, 6.219, 5.16], [3.946, 8.351, 13.522], [9.378, 1.65, 10.986], [4.609, 7.704, 7.728], [0.399, 4.425, 10.312], [6.625, 2.523, 11.419], [1.717, 10.265, 9.977], [9.418, 9.768, 7.507], [2.114, 9.922, 14.772], [7.203, 5.468, 9.808], [2.714, 6.892, 10.892], [4.206, 5.211, 9.506], [3.86, 3.095, 8.033], [1.38, 1.75, 6.605], [6.755, 5.609, 5.152], [3.55, 2.661, 13.164], [4.653, 7.757, 9.322], [10.026, 8.776, 5.159], [5.055, 3.831, 5.894], [6.376, 4.036, 11.892], [8.794, 0.923, 9.671], [8.08, 2.36, 7.6], [4.174, 6.606, 10.374], [10.098, 7.845, 15.341], [9.819, 9.063, 14.423], [10.437, 7.407, 7.358], [8.122, 2.036, 11.969], [5.292, 5.45, 5.826], [2.692, 6.386, 6.177], [2.653, 0.891, 9.312], [8.342, 5.941, 8.786], [5.351, 6.413, 11.48], [9.847, 5.52, 9.496], [0.071, 2.704, 6.518], [8.96, 0.892, 5.541], [1.748, 4.191, 9.421], [3.429, 9.829, 13.808], [0.715, 5.227, 11.658], [0.585, 9.679, 10.935], [9.948, 10.167, 6.009], [8.339, 5.241, 7.345], [8.464, 3.611, 5.327], [7.542, 1.513, 8.832], [10.304, 0.471, 11.655], [0.896, 8.56, 11.989], [5.439, 1.518, 11.85], [4.161, 2.634, 6.511], [5.199, 0.071, 7.66], [8.218, 5.172, 5.726], [0.951, 0.298, 6.007], [2.693, 2.35, 5.839], [10.4, 7.28, 5.727], [2.547, 5.174, 7.27], [3.906, 0.121, 8.638], [10.283, 8.658, 9.803], [8.208, 7.57, 8.626], [5.4, 6.366, 7.193], [3.919, 6.022, 5.143], [6.625, 0.3, 8.368], [1.715, 1.569, 8.168], [3.155, 1.893, 10.503], [4.995, 1.237, 6.534], [9.597, 8.398, 8.357], [3.162, 4.442, 8.598], [3.12, 7.67, 7.071], [1.366, 6.71, 5.325], [6.765, 5.579, 11.393], [6.543, 6.191, 15.097], [2.244, 9.87, 22.45], [2.245, 6.372, 22.454], [3.107, 0.174, 12.411], [4.406, 4.509, 18.442], [2.242, 2.869, 22.45], [7.065, 10.278, 17.016], [4.7, 10.622, 14.416], [4.368, 1.188, 18.378], [5.782, 6.428, 18.819], [5.785, 2.847, 18.859], [3.104, 1.084, 16.649], [8.655, 9.647, 18.149], [4.649, 4.622, 20.44], [6.109, 8.197, 16.922], [9.898, 4.627, 20.439], [3.394, 8.12, 22.025], [3.328, 9.869, 18.524], [0.644, 9.781, 18.77], [9.902, 8.12, 20.441], [3.063, 5.724, 14.803], [3.391, 1.12, 22.022], [7.17, 1.122, 20.637], [2.049, 6.442, 16.393], [0.808, 9.87, 20.92], [6.059, 6.371, 20.924], [4.571, 8.134, 18.239], [9.784, 7.992, 18.333], [9.895, 1.126, 20.438], [1.924, 4.622, 20.636], [9.935, 9.874, 22.388], [9.933, 2.874, 22.39], [8.551, 6.406, 18.644], [9.937, 6.372, 22.396], [7.324, 10.03, 15.2], [0.619, 6.432, 18.755], [2.037, 9.839, 16.973], [9.932, 4.79, 18.233], [7.174, 4.623, 20.634], [1.006, 2.715, 14.853], [10.723, 2.833, 18.576], [5.657, 1.357, 16.786], [4.645, 1.121, 20.44], [7.496, 6.371, 22.453], [4.686, 9.872, 22.398], [3.485, 3.45, 15.776], [4.702, 1.992, 15.087], [8.64, 1.122, 22.022], [3.348, 6.124, 17.954], [4.686, 6.369, 22.393], [8.645, 8.121, 22.024], [1.929, 8.121, 20.634], [3.391, 4.619, 22.024], [7.492, 2.874, 22.451], [7.176, 8.12, 20.636], [6.055, 2.873, 20.924], [7.495, 9.87, 22.451], [9.803, 0.911, 18.32], [5.782, 9.969, 18.767], [6.057, 9.87, 20.925], [8.2, 1.543, 17.403], [0.635, 8.224, 16.674], [0.806, 2.872, 20.921], [3.146, 2.924, 18.425], [8.643, 4.622, 22.024], [1.92, 1.121, 20.633], [1.677, 2.692, 16.724], [0.808, 6.372, 20.924], [8.893, 7.326, 16.337], [7.105, 6.282, 17.106], [4.651, 8.127, 20.443], [4.682, 2.871, 22.392], [0.524, 0.869, 16.711], [2.341, 3.891, 14.118], [2.205, 7.081, 13.14], [10.2, 2.973, 10.587], [4.965, 4.96, 15.201], [6.952, 3.034, 17.09], [3.23, 8.191, 16.629], [0.722, 6.993, 10.761], [7.931, 4.736, 14.171], [0.554, 6.645, 14.796], [6.149, 8.364, 14.386], [1.022, 4.696, 16.895], [10.66, 0.551, 14.31], [5.741, 4.678, 16.998], [6.168, 3.255, 14.782], [8.412, 4.49, 16.914]]}, "run_times": ["melt and quench of 2 cells with the learned potential PET-MAD, 64 runs (160 atoms): 2,110 to 10,808 s each on 4 vCPUs (AMD EPYC, Intel Xeon).", "r²SCAN relaxation, 128 runs (160 atoms): 82 to 822 s each on 16 vCPUs (AMD EPYC, Intel Xeon).", "HSE06 single point, 4 runs (160 atoms): 378 to 899 s each on 16 vCPUs (AMD EPYC, Intel Xeon)."]}